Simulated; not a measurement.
{"property": "core-level binding energies and their shifts (XPS)", "surface": "GaN(0001), with NH₂ on three in four of the top Ga atoms and NH₃ on the rest", "species": "The face's own top atoms, with nothing added.", "structure_from": "r²SCAN+rVV10 in our DFT code relaxed it.", "series": ["Core levels of NHx-ended nitrides, changing the nitride", "Core levels of GaN(0001), changing how the surface is ended"], "slab": "The slab was cut from the bulk crystal, with 4 bilayers, and H on three in four of the back's N atoms, which fills its bands. The lowest 2 bilayers and those H are held. The best arrangements from annealing with the learned potential PET-MAD-S were at most 0.01 eV lower in DFT. Here its cell has 60 N, 48 Ga and 36 H in all, on 1.05 nm². The slab is undoped, so the field of the crystal's spontaneous polarisation isn't screened by carriers.", "definition": "A binding energy is the energy that takes one electron out of that atom's core shell, with the other electrons relaxed and the nuclei held, as in the main line of an X-ray photoelectron spectrum (XPS). It counts from the clean face's vacuum level, with the substrate's own lines held where they are on the clean face, as spectra are aligned in practice. A measured spectrum counts from the sample's Fermi level, and so lies several eV lower, so it's the distances between the lines here, the substrate's included, that compare with one. A shift is this line less the other, so that a positive one is a higher binding energy. Its initial-state part is the change in the depth of the shell's Kohn–Sham level without a hole, and its final-state part is the rest, which is negative where the hole is better screened. Satellites, multiplets and vibrations are left out.", "method": "Plane-wave PAW DFT in VASP 6.6.1, in r²SCAN, HSE06 and PBEsol, all on that one structure, with a cutoff of 450 eV, real-space projectors, Gaussian smearing of 0.05 eV, a shifted 2×2 mesh, and the Coulomb kernel cut off across the vacuum. The PAW files are N_GW, Ga_d and H. Each energy is the difference of two self-consistent total energies, with and without the hole (ΔSCF). The hole is spherical and has no spin, and the rest of the core is frozen. The runs have no spin. The electron leaves the slab. Our own classical correction turns the thin slab, with a hole in every cell, into a thick solid with one hole. It treats the hole as a charge in a layered dielectric (after Komsa and Pasquarello, Phys. Rev. Lett. 110, 095505, 2013), whose permittivity is the slab's own answer to a field in r²SCAN. With a hole the bands' fillings are held, with few or no empty bands, so VASP's warnings of too few bands and of their order are expected. The energy is minimised until a step gains under 3 meV, or for at most 16 steps (twice, if those still gain over 30), in PBEsol from the ground state's orbitals, and then in each other functional from the last one's. That aims at the state which grows out of the ground state, though where the hole pulls an empty level down, electrons can drift into it. HSE06 took one point of that mesh, plus r²SCAN's change from there to the whole mesh. Charges are Bader's, from critic2, and count the hole's own. They're only a rough guide to a shift, since a hole makes its atom's basin swell, and the border between two atoms of one element moves easily. A bond here is a distance within about 0.4 Å of the sum of two covalent radii.", "scale": "The calculation gives only differences, so each functional is made to match one measured line of each element, which no shift depends on: N 1s at 405.52 eV in NH3 gas (as given by Jana and Herbert, 2023); Ga 2p3/2 at 1116.4 eV from the Fermi level in gallium (as given by the X-Ray Data Booklet), with HSE06 made to match r²SCAN on GaMe3 gas instead. ", "known_errors": "Our lab check was on OH, water and small molecules on oxides, half of them on TiO₂. r²SCAN missed 14 measured shifts between two lines of one element in one sample by 0.30 eV on average, or 11% of their mean size (HSE06 by 0.31 eV and PBEsol by 0.29 eV), and by 1.1 at most, and had the right sign in 14 of the 14 of 0.2 eV or more. It missed 4 distances between lines of unlike elements by 0.34 eV on average, or 0.16% (HSE06 by 0.26 eV and PBEsol by 0.53 eV), and by 0.5 at most. That met our own marks. It had no case like this one, with such a species on this sort of substrate, so these values' errors may be larger. The scale of Ga is set in a metallic crystal, and carries over to other materials less well. On such scales r²SCAN's binding energies of gases were off from measurements by -0.1 to +0.1 eV for Sn, -1.2 to -0.3 eV for Ti, -1.1 to -0.3 eV for Cr, +0.3 to +0.4 eV for Fe and +0.2 to +0.9 eV for Co (at most 0.3%), and no other element was tested. A distance between such a line and another element's has that error too, and shifts between like compounds should be surer. On the molecules by which we chose the PAW files, r²SCAN's shifts differed on average from those of all-electron PySCF, whose whole core relaxes, by 0.04 eV for N (1%; 8 molecules; 0.02 eV in the final-state part alone) and 0.04 eV for Ga (2%; 4 molecules; 0.29 eV in the final-state part alone). In tests on a few insulators and semiconductors, a line moved by 0.03 eV on average and 0.16 at most with the holes twice as far apart, at the same coverage (21 holes, in PBEsol); by 0.03 eV on average and 0.10 at most with a thicker slab (9 holes, in PBEsol); by 0.01 eV on average and 0.08 at most with a finer k-mesh (15 holes, in PBEsol); by 0.03 eV on average and 0.13 at most with a cutoff of 600 eV and exact projectors (9 holes, in r²SCAN). Between our thin slabs of one compound, the distance of the substrate's own lines from each other varies by up to about 0.4 eV (0.7 in SrTiO₃). A line also depends on its structure: bonds 0.02 Å shorter moved one molecule's Hf 4f by 0.22 eV.", "substrate": {"about": "Its own lines are of a hole on one atom near the clean slab's middle, which is only 6 Å under its outermost atoms, moved by their initial-state shifts to the mean of that element's atoms there.", "doubt": "This polar slab has a field of its own, which tilted the inner levels by about 0.12 eV a bilayer in a PBEsol test of one ending. That lowers the top's lines against the substrate's own by roughly 0.2 eV, which isn't taken out, and can be most of a shift.", "binding_energy_eV": {"Ga 2p3/2": {"r²SCAN": 1120.94, "HSE06": 1121.0, "PBEsol": 1120.78}, "N 1s": {"r²SCAN": 400.94, "HSE06": 401.04, "PBEsol": 401.15}}, "standard_deviation_of_those_atoms'_levels_in_r²SCAN_eV": {"Ga": 0.07, "N": 0.01}, "electronic_permittivity_in_the_slab's_middle_in_r²SCAN": 5.4}, "lines": [{"line": "N 1s", "atom": "N1", "which_is": "N bonded to 2 H and Ga", "atoms_like_it_with_itself": 9, "bond_lengths_ang": {"H": [1.02, 1.02], "Ga": [1.92]}, "hydrogen_bonds": ["accepted from N, 2.04 Å from the H", "donated to N, 2.27 Å from the H", "donated to N, 2.32 Å from the H", "accepted from N, 2.31 Å from the H"], "height_over_the_clean_face's_outermost_heavy_atom_ang": 0.0, "binding_energy_eV": {"r²SCAN": 401.86, "HSE06": 401.88, "PBEsol": 401.92}, "shifts": [{"from": "the substrate's own line", "eV": {"r²SCAN": 0.92, "HSE06": 0.84, "PBEsol": 0.76}, "initial-state_part_in_r²SCAN_eV": -0.39, "final-state_part_in_r²SCAN_eV": 1.31}], "in_r²SCAN": {"bader_charge_without_and_with_the_hole_e": [-1.38, -1.28], "range_of_the_like_atoms'_initial-state_shifts_from_this_one_eV": [-0.15, 0.21], "correction_for_the_hole's_images_already_included_eV": 3.13}}, {"line": "Ga 2p3/2", "atom": "Ga2", "which_is": "Ga bonded to 4 N", "atoms_like_it_with_itself": 12, "bond_lengths_ang": {"N": [1.92, 1.94, 1.95, 1.95]}, "height_over_the_clean_face's_outermost_heavy_atom_ang": -1.9, "binding_energy_eV": {"r²SCAN": 1120.85, "HSE06": 1120.9, "PBEsol": 1120.71}, "shifts": [{"from": "the substrate's own line", "eV": {"r²SCAN": -0.08, "HSE06": -0.09, "PBEsol": -0.07}, "initial-state_part_in_r²SCAN_eV": -0.25, "final-state_part_in_r²SCAN_eV": 0.17}], "in_r²SCAN": {"bader_charge_without_and_with_the_hole_e": [1.62, 1.95], "range_of_the_like_atoms'_initial-state_shifts_from_this_one_eV": [-0.04, 0.35], "correction_for_the_hole's_images_already_included_eV": 2.97}}, {"line": "N 1s", "atom": "N3", "which_is": "N bonded to 3 H and Ga", "atoms_like_it_with_itself": 3, "bond_lengths_ang": {"H": [1.02, 1.03, 1.04], "Ga": [1.99]}, "hydrogen_bonds": ["donated to N, 2.04 Å from the H", "donated to N, 1.98 Å from the H", "donated to N, 2.15 Å from the H"], "height_over_the_clean_face's_outermost_heavy_atom_ang": 0.0, "binding_energy_eV": {"r²SCAN": 403.77, "HSE06": 403.85, "PBEsol": 403.66}, "shifts": [{"from": "the substrate's own line", "eV": {"r²SCAN": 2.83, "HSE06": 2.8, "PBEsol": 2.5}, "initial-state_part_in_r²SCAN_eV": 1.23, "final-state_part_in_r²SCAN_eV": 1.6}], "in_r²SCAN": {"bader_charge_without_and_with_the_hole_e": [-1.38, -1.36], "correction_for_the_hole's_images_already_included_eV": 3.12}}, {"line": "N 1s", "atom": "N4", "which_is": "N bonded to 4 Ga", "atoms_like_it_with_itself": 12, "bond_lengths_ang": {"Ga": [1.92, 1.94, 1.95, 1.95]}, "height_over_the_clean_face's_outermost_heavy_atom_ang": -2.6, "binding_energy_eV": {"r²SCAN": 400.93, "HSE06": 401.02, "PBEsol": 401.14}, "shifts": [{"from": "the substrate's own line", "eV": {"r²SCAN": -0.02, "HSE06": -0.02, "PBEsol": -0.01}, "initial-state_part_in_r²SCAN_eV": -0.13, "final-state_part_in_r²SCAN_eV": 0.11}], "in_r²SCAN": {"bader_charge_without_and_with_the_hole_e": [-1.61, -1.34], "range_of_the_like_atoms'_initial-state_shifts_from_this_one_eV": [-0.02, 0.12], "correction_for_the_hole's_images_already_included_eV": 2.93}}], "agreement_of_the_functionals": {"shifts_whose_sign_they_agree_on": 2, "shifts_whose_sign_they_disagree_on": 0, "other_shifts_within_0.1_eV_of_zero_in_one_or_more": 2, "their_mean_span": "0.13 eV, or 13% of the shifts' mean size"}, "structure": {"about": "In Å, with z along the outward normal. The atoms with lines are numbered, and the slab's nearest atoms follow.", "cell_ang": [[11.006, 0.0, 0.0], [-5.503, 9.531, 0.0], [0.0, 0.0, 22.0]], "atoms": ["N1 0.00 0.00 0.00", "Ga2 -0.16 -3.28 -1.91", "N3 -2.83 -1.58 -0.04", "N4 -1.05 -8.04 -2.60", "H -3.69 -1.99 0.34", "H -0.81 0.50 0.37", "H -0.10 -0.93 0.39", "H -1.99 -2.10 0.28", "H -2.79 -0.57 0.22", "Ga -2.88 -8.06 -2.03", "Ga -0.13 -0.09 -1.91", "N -0.30 -3.21 0.00", "Ga -1.05 -8.05 -4.54", "N -1.06 -4.87 -2.57", "N 1.68 -3.27 -2.59", "N -1.05 -1.68 -2.59", "Ga -0.14 -9.63 -1.92", "Ga -0.14 -6.46 -1.92", "Ga -2.89 -1.68 -2.03", "H -3.70 -8.62 0.28", "H 1.87 -1.31 0.39", "H -0.32 -4.16 0.37", "H 0.56 -2.83 0.39", "H 0.14 2.42 0.52", "H -2.46 -4.29 0.51", "H -0.13 -10.59 0.27", "H -2.07 1.97 0.28", "H 0.58 -9.17 0.39"]}, "run_times": ["the ground state of a slab in VASP, in PBEsol and then r²SCAN, with its answer to a field (144 atoms): 1,623 s on 16 vCPUs (AMD EPYC).", "the ground state of a slab in VASP, in PBEsol and then r²SCAN and then HSE06 (144 atoms): 3,663 s on 16 vCPUs (AMD EPYC).", "a core hole of a slab in VASP, in PBEsol and then r²SCAN, 6 runs (144 atoms): 411 to 980 s each on 16 vCPUs (AMD EPYC).", "a core hole of a slab in VASP, in PBEsol and then r²SCAN and then HSE06, 6 runs (144 atoms): 1,305 to 3,224 s each on 16 vCPUs (AMD EPYC, Intel Xeon)."]}